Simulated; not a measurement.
{"formula": "V7Sn", "space_group": "I4/mmm", "property": "magnetic ground state among collinear orders", "method": {"name": "r²SCAN", "program": "dft", "known_error": "On metals of V to Ni other than oxides and halides in our tests, it told rightly whether a magnet has a net moment or is an antiferromagnet in 82 of 96, made strong magnets' net moments 14% too large on average, and gave moments to 13 of 22 that have no magnetic order. Its competing phases and elements may have used one too. Put on one zero, their energies agreed within 0.13 meV per atom in nine of ten, but about one magnetic run in fifty ended in another state."}, "notes": ["The moments are spins alone, and a site's is that within a sphere whose radius is about 0.4 of its atom's shortest bond.", "A label such as V1 counts that element's sites, in the structure's order.", "The values with spin–orbit coupling rest on a further run, with no atom moved and the spins started along c. All the others leave it out.", "Moments that are too large can reverse the polarisation's sign, as they do in iron.", "In our tests r²SCAN made most magnetic metals' net moments too large, a few by over half. A weak moment can be several times too large, and even a large one may not be real."], "caution": "Some of these results are doubtful; see the notes after them.", "structure": {"cell": {"a": 4.309, "c": 12.468}, "sites": [["V", "2a", 0, 0, 0], ["V", "4e", 0, 0, 0.248], ["V", "8g", 0, 0.5, 0.1378], ["Sn", "2b", 0, 0, 0.5]], "relaxed_in": "r²SCAN", "starting_structure": "a calculated one from the Alexandria database"}, "values": {"magnetic_order": "ferrimagnetic", "kind_of_order_is_decided_in_this_method": false, "net_moment_μB_per_formula_unit": 0.68, "magnetisation_T": 0.069, "site_moments_μB": {"V1": 0.73, "V2": 0.13, "V3": [0.96, -1.13]}, "spin_polarisation_at_fermi_level_percent": -4, "with_spin_orbit": {"sizes_of_spin_moments_μB": {"V": {"from": 0.12, "to": 1.13}}, "net_spin_moment_μB_per_formula_unit": 0.58}, "without_it_on_the_same_k_points": {"sizes_of_spin_moments_μB": {"V": {"from": 0.12, "to": 1.13}}, "net_spin_moment_μB_per_formula_unit": 0.59}, "list_of_orders": [{"order": "the ground state's order (spins opposed in all of the V3–V3 pairs at 2.74 Å and half of the V1–V3 pairs at 2.75 Å)", "energy_meV_per_magnetic_atom": -14.4}, {"order": "spins opposed in all of the V3–V3 pairs at 2.74 Å and all of the V1–V3 pairs at 2.75 Å (0.7 to 1.1 μB on V)", "energy_meV_per_magnetic_atom": -8.9}, {"order": "parallel spins (0.9 μB on only 1/5 of the V)", "energy_meV_per_magnetic_atom": 0}]}, "ground_state": {"method": "r²SCAN", "program": "dft", "energy_above_hull_meV_per_atom": 10}, "notes_on_the_results": {"notes": ["By their coarse meshes of k-points, the list's energies can be several meV off.", "The polarisation is averaged over about 0.1 eV, and is negative since it favours the minority spin.", "The magnetic order is undecided, since most of the net moment is that of V spins, alone or in chains or layers, on which the other spins' couplings largely cancel, and no order was obtained that differs only in that these alternate. The values are for the one that ends lowest. Spins are opposed in half of the V1–V3 pairs at 2.76 Å and in all of the V3–V3 pairs at 2.80 Å.", "This is the lowest state found from 35 collinear starts. The list's distances and energies, per magnetic atom, are from rougher runs with fewer k-points, on the structure relaxed from parallel spins. With the two compared states relaxed and with the full k-points, this state lies 19.0 meV per magnetic atom below parallel spins. The list leaves out the state without moments, which lies at +3.6. The atoms that count as magnetic here are 5/7 of the V.", "In its magnetic order, a distortion strains the crystal by up to 0.4%, which is averaged out in the structure that is given."]}}